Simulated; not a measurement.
{"formula": "Rb2Pt3US6", "space_group": "Fmmm", "property": "effective masses", "method": {"name": "r²SCAN without spin–orbit coupling or phonons, as the bare bands' conductivity masses, averaged over each edge's carriers at 300 K", "program": "The DFT code and BoltzTraP2 26.3.1"}, "notes": ["A carrier's mass is the harmonic mean over directions.", "The distance to the next band is the least at one k-point, among the states within 0.1 eV of the edge.", "A density-of-states mass is that of one band with both spins which would hold as many carriers.", "The moments are held in their order, which a real crystal may have lost at 300 K. Another order, even of nearly the same energy, can halve or double a heavy mass.", "Values are capped at 50 mₑ. A heavier mass is only rough, and the interpolation's noise can make it far too light.", "In reality an actinide's 5f bands are much changed by spin–orbit coupling and by correlation, which are left out, so the figures for any edge that is made of them are only a rough guide.", "Coordinates of k are in the reciprocal axes of the conventional cell.", "The remaining notes are on the crystal's structure and ground state.", "A partly filled 5f shell has several states in r²SCAN, and a calculation can end in one that is up to 0.1 eV per atom above the lowest, with another gap and another ranking of the magnetic orders.", "The ground state's moments on uranium are the spins alone, without the orbital moments that spin–orbit coupling brings. The real moments on uranium, and their order, may be quite different, or they may vanish.", "r²SCAN puts the filled 5f levels of uranium too high and the empty ones too low, so the real gap may be much wider than r²SCAN's.", "The ground state's two gaps alone don't show whether spin–orbit coupling has inverted the bands.", "With spin–orbit coupling a gap in r²SCAN is usually too narrow, unless the bands are inverted, so it needn't be nearer the real one than the gap without.", "r²SCAN can choose the wrong magnetic order, or give one to a crystal that really has none."], "caution": "Some of these results are doubtful; see the notes after them.", "structure": {"cell": {"a": 9.819, "b": 14.603, "c": 17.011}, "sites": [["Rb", "8f", 0.25, 0.25, 0.25], ["Rb", "8h", 0, 0.1868, 0], ["Pt", "8g", 0.3265, 0, 0], ["Pt", "16n", 0.1633, 0, 0.1609], ["U", "8i", 0, 0, 0.3333], ["S", "16m", 0, 0.1092, 0.2001], ["S", "32p", 0.1943, 0.1098, 0.3997]], "relaxed_in": "r²SCAN", "starting_structure": "a measured one from the Crystallography Open Database"}, "values": {"electron_mass_mₑ": 2.0, "electron_masses_by_direction_mₑ": {"along a": 1.2, "along c": 1.5, "along b": "over 50"}, "electron_density_of_states_mass_mₑ": 2.8, "effective_density_of_conduction_states_at_300_K_per_cm3": 1.2e+20, "conduction_bottom_at": "near k = (0.34, 0, 1)", "distance_to_the_next_conduction_band_of_its_spin_eV": 0.08, "distance_to_the_conduction_bottom_of_the_other_spin_eV": 0.64, "hole_mass_mₑ": 6.7, "hole_masses_by_direction_mₑ": {"along b": 5.5, "along c": 6.4, "along a": 9.0}, "hole_density_of_states_mass_mₑ": 2.8, "effective_density_of_valence_states_at_300_K_per_cm3": 1.2e+20, "valence_top_at": "Γ", "distance_to_the_next_valence_band_of_its_spin_eV": 0.06, "distance_to_the_valence_top_of_the_other_spin_eV": 0.68}, "ground_state": {"method": "r²SCAN", "program": "dft", "energy_above_hull_meV_per_atom": 0, "magnetic_order": "ferromagnetic", "kind_of_order_is_decided_in_this_method": false}, "notes_on_the_results": {"notes": ["Spin–orbit coupling, which is left out, takes much of r²SCAN's gap, so the real masses may be far from these, and even several times lighter.", "Electrons, whose edge lies at a point near k = (0.34, 0, 1): 1.22 mₑ along a, 1.49 along c and 66 along b, with a harmonic mean of 1.99. Their density-of-states mass, that of one band with both spins which would hold as many carriers as all their valleys do, is 2.78 mₑ. At the edge's own wavevector, the next band of its spin lies 0.30 eV higher. Among the states within 0.1 eV of the edge, that vertical distance falls to about 0.08 eV. The other spin's edge lies about 0.64 eV higher.", "HSE06 puts the valence top near k = (0.67, 0, 0), so the holes' masses may differ from these.", "The gap of these bands, 0.40 eV, is well under HSE06's, 2.14, so their edges may be other states than the real ones, or have other shapes.", "The remaining notes are on the crystal's structure and ground state.", "The magnetic order is undecided, since the lowest states are too close to rank with confidence.", "The gap depends on the order: in r²SCAN and on the same k-points, another state, with opposed spins and no net moment, has a gap that is 0.06 eV wider."], "on_the_method": {"known_error": "We have no test on magnets or on bands as narrow as its holes', whose masses depend strongly on the functional, and whose real carriers often hop as small polarons."}}, "run_times": {"this_property": ["r²SCAN single point with band energies, 5 runs (24 atoms, 96 k-points, spin-polarised): from 69 s (bands at 24 k-points) to 4.1 min (bands at 320 k-points) on 16 vCPUs (AMD EPYC), summing to 15 min.", "BoltzTraP2, band interpolation and Boltzmann transport (24 atoms, 8 bands, 330 irreducible k-points): 3 s on 4 vCPUs (AMD EPYC).", "Together these used 3.9 vCPU-hours."]}}